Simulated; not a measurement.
{"formula": "Zn2SnO4", "space_group": "Cmmm", "property": "point defect", "of": {"defect": "F on O's site", "site": ["O", "4j", 0, 0.2759, 0.5]}, "method": {"name": "HSE06 supercell at one k-point, with the atoms held where r²SCAN left them after a search in PBEsol, and corrected for its size", "program": "VASP 6.6.1, with our DFT code for the band gap and the permittivities, and pydefect 0.10.1 for the correction"}, "notes": ["Charges from +1 to −1 were calculated, in a supercell of 63 atoms whose images lie 9.5 Å apart. There, at one mean-value k-point, away from Γ, VASP relaxed twelve defect structures with PBEsol, and then, with r²SCAN, the best at each charge that the defect held. A relaxation stops, often at its first step in the second functional, once it is predicted to gain under 4 meV more in the first or 8 meV in the second, and that gain is counted. One that runs out of steps may have up to 50 meV left. The size correction (after Kumagai and Oba) uses a static permittivity of 9 to 41 by axis. Of two sites it is on the one that is lowest at a charge of +1, by 0.28 eV in PBEsol. Its other charges were started only there, and on another site its levels may differ.", "Only the nearest neighbours are listed, so longer bonds may be left out.", "The remaining notes are on the crystal's structure and ground state.", "The gap of an oxide of Zn, Cd, In or tetravalent Sn in r²SCAN is often half the real one."], "caution": "Some of these results are doubtful; see the notes after them.", "values": {"host_band_gap_eV": 2.48, "stable_charges": [1, 0], "transition_levels": [{"charges": "+1/0", "above_valence_band_eV": 2.47, "below_conduction_band_eV": 0.01, "kind": "shallow donor"}]}, "structure": {"cell": {"a": 5.701, "b": 8.912, "c": 3.222}, "sites": [["Zn", "4i", 0, 0.163, 0], ["Sn", "2c", 0.5, 0, 0.5], ["O", "4g", 0.2533, 0, 0], ["O", "4j", 0, 0.2759, 0.5]], "relaxed_in": "r²SCAN", "starting_structure": "a guess, made by putting other elements into another crystal's structure, and relaxing or resizing it with learned potentials"}, "ground_state": {"method": "r²SCAN", "program": "our DFT code", "energy_above_hull_meV_per_atom": 51, "magnetic_order": "none"}, "notes_on_the_results": {"notes": ["VASP then ran HSE06 on two of the defect's structures and on the perfect cell, with the atoms held. Those are the states that were stable in r²SCAN or might become so, and the hybrid hasn't tested any other charge. The valence-band top is the perfect cell's highest level, moved by r²SCAN's step from its k-point to the true top, and the gap of 2.5 eV is HSE06's by our DFT code. These values leave out spin–orbit coupling, which hardly changes the ground state's gap.", "As the Fermi level rises through the gap, the defect's charge goes from +1 to 0. (+1/0) is shallow: no deeper state of its electron was found, and a hydrogen-like model with a calculated band mass of 0.21 free-electron masses binds it by roughly 0.012 eV. No negative state was found to be stable in the gap.", "Counting from the valence-band top, the study from r²SCAN's energies, in the same gap, has (+1/0) shallow, about 0.012 eV from the conduction-band bottom by a hydrogen-like model.", "At a charge of +1, it has 2 Zn at 2.04 Å and 1 Sn at 2.15 Å, where O had 2 Zn at 1.90 Å and 1 Sn at 2.00 Å.", "In HSE06 some of the charge is in a band at a charge of 0, so that state is left out.", "At a charge of −1 the extra electrons spread widely from each of the search's usual starting structures that settled in PBEsol, whose conduction band lies too low. So four distorted starting structures were relaxed again at a k-point where that band lies 1.27 eV higher. The lowest structure that kept those electrons localised was relaxed in r²SCAN at the usual k-point, and kept them there too.", "These further numbers aren't settled. A state at a charge of 0 isn't counted, since some of the charge is in a band. If it is counted, then by HSE06's own states, at +1 and 0, (+1/0) lies 0.58 eV inside the conduction band. The energy of so spread an electron depends on the cell. At its one k-point, the perfect crystal's lowest empty level lies 0.96 eV above the conduction-band bottom, and the electron gains up to 0.18 eV by exchange with itself.", "A shallow level's depth isn't the hybrid's own, since the model takes its mass and permittivity from the study in r²SCAN. HSE06 often makes so wide a gap too narrow, by a few tenths of an eV or, in the widest, by over 2 eV, so levels may lie further from one edge or both than is given, and one just inside the true gap may be missed.", "The remaining notes are on the crystal's structure and ground state.", "Another structure of this formula, one from the Materials Project in space group Imma, lies 32 meV per atom below the crystal."], "on_the_method": {"known_error": "Twenty donors' levels were 0.13 eV from measured ones on average, but the eight deeper than 0.1 eV were 0.3 off and the worst 1.2."}}, "run_times": {"this_property": ["Our DFT code, r²SCAN single point (7 atoms, 120 k-points): 4 s on 4 vCPUs (AMD EPYC).", "Our DFT code, HSE06 single point with band energies (7 atoms, 225 k-points, bands at 3 k-points): 39 s on 16 vCPUs (AMD EPYC).", "Our DFT code, r²SCAN single point with band energies (7 atoms, 250 k-points, bands at 4 k-points): 6 s on 4 vCPUs (AMD EPYC).", "Our DFT code, r²SCAN DFPT Γ-point phonons, permittivity and Born charges with their ground state (7 atoms, 288 k-points, further k-points of its own for the field's response): 37 s on 16 vCPUs (AMD EPYC).", "pydefect, finite-size charge corrections, 14 runs: 2 to 3 s each on 4 vCPUs (AMD EPYC), summing to 33 s.", "Its runs, timed or not, include those on the perfect crystal, and the semilocal search for the defect's structures."]}}